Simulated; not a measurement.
{"formula": "Zr4Os2C", "space_group": "Fd-3m", "property": "relaxed structure and formation energy", "method": {"name": "r²SCAN", "program": "dft", "known_error": "On alloys and other crystals with few anions or none in our tests, it missed measured formation enthalpies by 0.05 eV per atom and volumes by 1.5% on average. Its competing phases and elements may have used any of our builds. Put on one zero, their energies agreed within 0.13 meV per atom in nine of ten, but about one magnetic run in fifty ended in another state."}, "notes": ["A learned potential took the relaxation's first steps, and DFT finished it. No distortion of lower symmetry was looked for, except any that an order of spins or orbitals brings, so the crystal may be unstable against one.", "The values with spin–orbit coupling rest on a further run, with no atom moved. All the others leave it out.", "The hull is built from a list of measured and predicted phases of these elements, in the same method. Most of those were relaxed by a learned potential and then loosely by DFT, which in a few left the potential's cell as it was.", "In our tests the cohesive energies of 22 transition metals missed by 0.4 eV per atom on average, and a compound carries its elements' errors in proportion.", "The states at the Fermi level are averaged over about 0.1 eV.", "A label such as Zr1 counts that element's sites, in the structure's order.", "The formation energy is relative to ω-Zr (lower in r²SCAN than its usual form), hcp Os and graphite.", "Our list of phases has no other structure of this formula, so none was compared."], "structure": {"origin_choice": 2, "cell": {"a": 12.46}, "sites": [["Zr", "16c", 0, 0, 0], ["Zr", "48f", 0.4379, 0.125, 0.125], ["Os", "32e", 0.209, 0.209, 0.209], ["C", "16d", 0.5, 0.5, 0.5]], "relaxed_in": "r²SCAN", "before_relaxation": {"source": "a calculated one from the Materials Project", "space_group": "Fd-3m", "origin_choice": 2, "cell": {"a": 12.524}, "sites": [["Zr", "16c", 0, 0, 0], ["Zr", "48f", 0.4378, 0.125, 0.125], ["Os", "32e", 0.2094, 0.2094, 0.2094], ["C", "16d", 0.5, 0.5, 0.5]]}}, "values": {"formation_energy_eV_per_atom": -0.577, "energy_above_hull_meV_per_atom": 97, "cohesive_energy_eV_per_atom": 7.24, "band_gap_eV": 0.0, "states_at_fermi_level_per_eV_per_atom": 0.58, "unenhanced_sommerfeld_coefficient_mJ_per_K2_per_mol_of_atoms": 1.37, "density_g_per_cm3": 10.4, "volume_Å3_per_atom": 17.27, "magnetic_order": "none", "formation_energy_with_spin_orbit_eV_per_atom": -0.58, "band_gap_with_spin_orbit_eV": 0.0, "states_at_fermi_level_with_spin_orbit_per_eV_per_atom": 0.54, "dimensions_of_bonding": 3, "is_polar": false, "nearest_neighbours_Å": {"Zr–C": 2.33, "Zr–Os": 2.7}, "neighbours": {"Zr1": "6 Os at 2.70 Å and 6 Zr at 3.21 Å [icosahedron]", "Zr2": "2 C at 2.33 Å (141° apart), 4 Os (2 at 2.94 and 2 at 3.21 Å) and 10 Zr (2 at 3.21, 4 at 3.30 and 4 at 3.31 Å)", "Os": "9 Zr (3 at 2.70, 3 at 2.94 and 3 at 3.21 Å) and 3 Os at 2.96 Å [icosahedron]", "C": "6 Zr at 2.33 Å [CZr₆ octahedron]"}, "lowest_mixture_of_other_formulas": [{"formula": "ZrOs", "space_group": "Pm-3m", "share_of_atoms": 0.571, "formation_energy_eV_per_atom": -0.625, "structure_is_from": "the Materials Project"}, {"formula": "Zr2C", "space_group": "Fd-3m", "share_of_atoms": 0.429, "formation_energy_eV_per_atom": -0.741, "structure_is_by_analogy": true}], "energy_above_that_mixture_meV_per_atom": 97}, "notes_on_the_results": {"notes": ["The relaxed crystal is itself among the listed phases, one from the Materials Project, and the Materials Project or the COD lists a sample in its space group.", "No lower state came from starting with parallel spins."]}, "run_times": {"relaxation_and_ground_state": ["The learned potential PET-MAD, first guess at the structure, which DFT may not use (28 atoms): 13 s on 4 vCPUs (AMD EPYC).", "r²SCAN single point, 4 runs (28 atoms): from 16 s (4×4×4 k-mesh, light settings) to 32 s (4×4×4 k-mesh, spin-polarised, light settings) on 4 vCPUs (AMD EPYC), summing to 1.7 min.", "r²SCAN single point (28 atoms, 6×6×6 k-mesh): 11 s on 16 vCPUs (AMD EPYC).", "r²SCAN relaxation (28 atoms, 5×5×5 k-mesh, 4 steps): 14 s on 16 vCPUs (AMD EPYC).", "r²SCAN single point with band energies (28 atoms, 5×5×5 k-mesh, bands at 32 k-points): 13 s on 16 vCPUs (AMD EPYC).", "r²SCAN single point with density of states (28 atoms, 4×4×4 k-mesh, 8×8×8 k-mesh for the density of states): 15 s on 16 vCPUs (AMD EPYC).", "r²SCAN+SOC single point with density of states (28 atoms, 4×4×4 k-mesh, 8×8×8 k-mesh for the density of states): 46 s on 16 vCPUs (AMD EPYC).", "Together these used 34 vCPU-minutes."]}}